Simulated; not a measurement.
{"formula": "Cu2CdGeTe4", "space_group": "I-42m", "property": "surface energy and band edges", "of": {"face": "(0 0 1)", "termination": "half a plane of Cu, with 2 Te at 1.34 Å beneath it as cut"}, "method": {"name": "r²SCAN+rVV10 on a slab, with HSE06 for the band edges that are marked so", "program": "dft", "known_error": "In our tests on ten faces, ionisation energies were on average 0.4 eV off in HSE06 and 0.8 in r²SCAN, and up to 1.1 and 1.7 too low (MgO), and seven faces' affinities 0.3 and 0.4 eV off on average, and up to 0.9 and 1.2; the surface energy is untested."}, "notes": ["The cut leaves half of one plane on each side, and a face that ends in a whole plane can have very different values.", "The cut breaks 10.6 Cu–Te (2.56 Å) bonds per nm², for the two new faces together.", "The slab is bare and stoichiometric. A learned potential (PET-OMat) chose its cut and starting positions, from which r²SCAN+rVV10 relaxed it, with its middle held. A reconstruction may have been missed.", "The remaining notes are on the crystal's structure and ground state.", "r²SCAN+rVV10 puts Cu's and Ag's filled d levels too high, so such a compound's gap is typically 0.6 to 1.1 eV too narrow, and can close.", "With spin–orbit coupling a gap in r²SCAN+rVV10 is usually too narrow, so it needn't be nearer the real one than the gap without."], "caution": "Some of these results are doubtful; see the notes after them.", "structure": {"cell": {"a": 6.151, "c": 11.918}, "sites": [["Cu", "4d", 0, 0.5, 0.25], ["Cd", "2a", 0, 0, 0], ["Ge", "2b", 0, 0, 0.5], ["Te", "8i", 0.2359, 0.2359, 0.3622]], "relaxed_in": "r²SCAN+rVV10", "starting_structure": "a calculated one from the Materials Project", "slab": {"atoms": 32, "thickness_A": 23.8, "surface_cell": {"a": 6.15, "b": 6.15, "gamma": 90.0}}}, "values": {"surface_energy_J_per_m2": 0.45, "ionisation_energy_eV": 4.64, "electron_affinity_eV": 4.47, "ionisation_energy_hse06_eV": 4.92, "electron_affinity_hse06_eV": 4.24, "gap_at_face_eV": 0.16, "tensile_surface_stress_averaged_over_directions_N_per_m": 0.1, "outer_atoms_move_out_from_slab_middle_A": {"Cu": -1.25}}, "ground_state": {"method": "r²SCAN+rVV10", "program": "dft", "energy_above_hull_meV_per_atom": 13, "magnetic_order": "none"}, "notes_on_the_results": {"notes": ["Relaxing moves Cu atoms by up to 1.3 Å, so the values are of a face that has rearranged, and may no longer end as it was cut.", "The values leave out spin–orbit coupling, which takes the crystal's gap from 0.16 to 0.00 eV, and can move both band edges. If it inverts the bands, the real face may have states that cross the gap."]}, "run_times": {"this_property": ["The learned potential PET-OMat, screening and relaxations of candidate slabs, 4 runs (at most 128 atoms): from 37 s (1 face) to 3.5 min (13 faces) on 16 vCPUs, summing to 6.0 min.", "r²SCAN+rVV10 relaxation in a fixed cell, 7 runs (cell with vacuum): from 2.6 min (24 atoms, 16 k-points, 3 steps) to 27 min (64 atoms, 8 k-points, 5 steps) on 16 vCPUs, summing to 66 min.", "r²SCAN+rVV10 single point, 13 runs: from 64 s (24 atoms, 25 k-points, cell with vacuum) to 9.3 min (64 atoms, 15 k-points, cell with vacuum) on 16 vCPUs, summing to 47 min.", "r²SCAN+rVV10 single point, 6 runs: from 19 s (8 atoms, 128 k-points) to 89 s (24 atoms, 9 k-points, cell with vacuum) on 4 vCPUs (AMD EPYC), summing to 5.3 min.", "r²SCAN+rVV10 single point with band energies, 2 runs (cell with vacuum): 3.2 min (32 atoms, 25 k-points, bands at 16 k-points) and 22 min (64 atoms, 15 k-points, bands at 14 k-points) on 16 vCPUs (AMD EPYC).", "r²SCAN+rVV10 single point with band energies (8 atoms, 75 k-points, bands at 1 k-point): 13 s on 4 vCPUs (AMD EPYC).", "HSE06 single point with band energies, 2 runs (8 atoms, 75 k-points): 34 s (bands at 1 k-point) and 46 s (bands at 3 k-points) on 16 vCPUs (AMD EPYC).", "HSE06 single point, 3 runs: from 26 s (8 atoms, 75 k-points) to 16 min (24 atoms, 9 k-points, cell with vacuum) on 16 vCPUs, summing to 24 min.", "HSE06 single point (48 atoms, 6 k-points, cell with vacuum): 4.5 h on 32 vCPUs (AMD EPYC).", "Together these used 189 vCPU-hours.", "These runs were for 4 cuts of its faces together."]}}